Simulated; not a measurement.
{"formula": "C11H10Cl2N2NiO", "space_group": "P-1", "property": "electric field gradients and quadrupole couplings", "method": {"name": "r²SCAN+rVV10", "program": "our DFT code", "known_error": "In our tests on 74 crystals, none a known magnet or with a U, 83 quadrupole couplings lay typically 10% from the measured ones, but small ones can be far off, and in four salts with nearly degenerate d orbitals Fe's Mössbauer splittings were mostly 1.6 to 3 times too large."}, "notes": ["The gradients are for atoms at rest. Vzz is the tensor's principal value of largest size. A coupling is the size of eQVzz/h, for the isotope's tabulated quadrupole moment Q (Stone, IAEA, INDC(NDS)-0833, 2021). A site's number counts its element's sites in the structure's order.", "The gradient at Ni is less sure than the known error says. In our repeats of gradients over 0.3 × 10²¹ V/m² that passed our other checks, our DFT code's and VASP's sizes differed by over a quarter at 17 of 48 sites of Ni and 12 of 44 of Ir, against 4% of all others.", "The gradients are those of the magnetic state, whose order, uneven filling of the orbitals or slight distortion can give a site a gradient or an asymmetry that the structure's symmetry forbids. Where it makes a site's atoms differ, the largest is given. An NQR line leaves out the hyperfine field of that order, which would split it.", "Our tests had no ²H, and no ¹⁴N in a molecule. Where water or a CH₃, NH₃ or NH₄ group turns, a measured coupling is an average, and can be far smaller.", "The remaining notes are on the crystal's structure and ground state.", "Without a U, the gap in r²SCAN+rVV10 of a compound with moments on an open d shell can be several times too narrow.", "r²SCAN+rVV10 can choose the wrong magnetic order, or give one to a crystal that really has none."], "caution": "Some of these results are doubtful; see the notes after them.", "structure": {"cell": {"a": 7.794, "b": 8.738, "c": 9.658, "alpha": 75.39, "beta": 70.25, "gamma": 70.27}, "sites": [["N", "2i", 0.004, 0.1753, 0.139], ["N", "2i", 0.208, 0.1152, 0.8696], ["H", "2i", 0.037, 0.8783, 0.6345], ["H", "2i", 0.0121, 0.3067, 0.7798], ["H", "2i", 0.1804, 0.3443, 0.2784], ["H", "2i", 0.2447, 0.0481, 0.4587], ["H", "2i", 0.2802, 0.5295, 0.0492], ["H", "2i", 0.2273, 0.5574, 0.4191], ["H", "2i", 0.3393, 0.656, 0.5783], ["H", "2i", 0.3653, 0.9517, 0.7183], ["H", "2i", 0.4593, 0.4704, 0.7912], ["H", "2i", 0.4783, 0.087, 0.7317], ["Ni", "2i", 0.264, 1.0113, 0.0674], ["C", "2i", 0.064, 0.7302, 0.9754], ["C", "2i", 0.0954, 0.7977, 0.7228], ["C", "2i", 0.0549, 0.2326, 0.8777], ["C", "2i", 0.2311, 0.6032, 0.9543], ["C", "2i", 0.2166, 0.3185, 0.3817], ["C", "2i", 0.2641, 0.6727, 0.6928], ["C", "2i", 0.2509, 0.1633, 0.4759], ["C", "2i", 0.2402, 0.4272, 0.4473], ["C", "2i", 0.3317, 0.5722, 0.8103], ["C", "2i", 0.294, 0.188, 0.5922], ["C", "2i", 0.3433, 0.0799, 0.7256], ["O", "2i", 0.289, 0.35, 0.5754], ["Cl", "2i", 0.2277, 0.8418, 0.2907], ["Cl", "2i", 0.4479, 0.1836, 0.0415]], "relaxed_in": "r²SCAN+rVV10", "starting_structure": "a measured one from the Crystallography Open Database"}, "values": {"sites": {"N1": {"Vzz_1e21_V_per_m2": -6.37, "asymmetry": 0.12, "isotope": "14N", "quadrupole_coupling_size_MHz": 3.15, "highest_NQR_line_MHz": 2.46}, "N2": {"Vzz_1e21_V_per_m2": -6.14, "asymmetry": 0.25, "isotope": "14N", "quadrupole_coupling_size_MHz": 3.03, "highest_NQR_line_MHz": 2.46}, "H1": {"Vzz_1e21_V_per_m2": 2.76, "asymmetry": 0.05, "isotope": "2H", "quadrupole_coupling_size_MHz": 0.191, "highest_NQR_line_MHz": 0.146}, "H2": {"Vzz_1e21_V_per_m2": 2.71, "asymmetry": 0.08, "isotope": "2H", "quadrupole_coupling_size_MHz": 0.187, "highest_NQR_line_MHz": 0.144}, "H3": {"Vzz_1e21_V_per_m2": 3.04, "asymmetry": 0.07, "isotope": "2H", "quadrupole_coupling_size_MHz": 0.21, "highest_NQR_line_MHz": 0.161}, "H4": {"Vzz_1e21_V_per_m2": 2.92, "asymmetry": 0.05, "isotope": "2H", "quadrupole_coupling_size_MHz": 0.202, "highest_NQR_line_MHz": 0.154}, "H5": {"Vzz_1e21_V_per_m2": 2.85, "asymmetry": 0.06, "isotope": "2H", "quadrupole_coupling_size_MHz": 0.197, "highest_NQR_line_MHz": 0.151}, "H6": {"Vzz_1e21_V_per_m2": 2.83, "asymmetry": 0.13, "isotope": "2H", "quadrupole_coupling_size_MHz": 0.196, "highest_NQR_line_MHz": 0.153}, "H7": {"Vzz_1e21_V_per_m2": 2.84, "asymmetry": 0.05, "isotope": "2H", "quadrupole_coupling_size_MHz": 0.196, "highest_NQR_line_MHz": 0.15}, "H8": {"Vzz_1e21_V_per_m2": 2.72, "asymmetry": 0.07, "isotope": "2H", "quadrupole_coupling_size_MHz": 0.188, "highest_NQR_line_MHz": 0.144}, "H9": {"Vzz_1e21_V_per_m2": 2.77, "asymmetry": 0.04, "isotope": "2H", "quadrupole_coupling_size_MHz": 0.192, "highest_NQR_line_MHz": 0.146}, "H10": {"Vzz_1e21_V_per_m2": 2.53, "asymmetry": 0.07, "isotope": "2H", "quadrupole_coupling_size_MHz": 0.175, "highest_NQR_line_MHz": 0.134}, "Ni": {"Vzz_1e21_V_per_m2": 9.55, "asymmetry": 0.18, "isotope": "61Ni", "quadrupole_coupling_size_MHz": 37.4, "highest_NQR_line_MHz": 18.8}, "C1": {"Vzz_1e21_V_per_m2": -2.28, "asymmetry": 0.99}, "C2": {"Vzz_1e21_V_per_m2": 3.36, "asymmetry": 0.82}, "C3": {"Vzz_1e21_V_per_m2": 3.61, "asymmetry": 0.29}, "C4": {"Vzz_1e21_V_per_m2": 3.26, "asymmetry": 0.12}, "C5": {"Vzz_1e21_V_per_m2": 1.69, "asymmetry": 0.45}, "C6": {"Vzz_1e21_V_per_m2": 3.29, "asymmetry": 0.08}, "C7": {"Vzz_1e21_V_per_m2": 1.95, "asymmetry": 0.31}, "C8": {"Vzz_1e21_V_per_m2": -3.45, "asymmetry": 0.88}, "C9": {"Vzz_1e21_V_per_m2": 4.2, "asymmetry": 0.08}, "C10": {"Vzz_1e21_V_per_m2": 3.42, "asymmetry": 0.66}, "C11": {"Vzz_1e21_V_per_m2": 3.07, "asymmetry": 0.35}, "O": {"Vzz_1e21_V_per_m2": 13.3, "asymmetry": 0.1, "isotope": "17O", "quadrupole_coupling_size_MHz": 8.25, "highest_NQR_line_MHz": 2.47}, "Cl1": {"Vzz_1e21_V_per_m2": 8.93, "asymmetry": 0.76, "Vzz_axis": "towards a neighbouring Ni", "isotope": "35Cl", "quadrupole_coupling_size_MHz": 17.6, "highest_NQR_line_MHz": 9.64}, "Cl2": {"Vzz_1e21_V_per_m2": -11.3, "asymmetry": 0.53, "Vzz_axis": "at 89° to its shortest bond (to Ni)", "isotope": "35Cl", "quadrupole_coupling_size_MHz": 22.4, "highest_NQR_line_MHz": 11.7}}}, "ground_state": {"method": "r²SCAN+rVV10", "program": "our DFT code", "energy_above_hull_meV_per_atom": 270, "magnetic_order": "ferromagnetic", "kind_of_order_is_decided_in_this_method": false}, "notes_on_the_results": {"notes": ["By Löwdin's projections, Cl1's p orbital along the axis of Vzz holds 1.80 electrons, and the two across it 1.93 each on average; Cl2's p orbital along the axis of Vzz holds 1.97 electrons, and the two across it 1.81 each on average. These counts move charge from anions to cations, so they compare only between sites with like neighbours, and to about 0.03 electron. In our tests an imbalance of under 0.2 electron followed the gradient poorly.", "Where the asymmetry is near 1, Vzz's sign and axis say little.", "The remaining notes are on the crystal's structure and ground state.", "Its volume ends 6% smaller than in the measured structure from which it began. The calculation leaves out thermal and zero-point expansion.", "The magnetic order is undecided, since the lowest states are too close to rank with confidence.", "The gap depends on the order: in r²SCAN+rVV10 and on the same k-points, another state, with opposed spins and no net moment, has a gap that is 0.09 eV wider."]}, "run_times": {"this_property": ["Our DFT code, r²SCAN+rVV10 single point with electric field gradients (54 atoms, 80 k-points, spin-polarised): 1.9 min on 16 vCPUs (AMD EPYC).", "Our DFT code, r²SCAN+rVV10 single point (54 atoms, 80 k-points, spin-polarised): 68 s on 16 vCPUs (AMD EPYC).", "Together these used 49 vCPU-minutes."]}}